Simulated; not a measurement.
{"formula": "K3TbY2S6", "space_group": "C2/m", "property": "relaxed structure and formation energy", "method": {"name": "r²SCAN+rVV10", "program": "our DFT code"}, "notes": ["A learned potential took the relaxation's first steps, and DFT finished it. No distortion of lower symmetry was looked for, except any that an order of spins or orbitals brings, so the crystal may be unstable against one.", "The hull is built from a list of measured and predicted phases of these elements, in the same method. Most of those were relaxed by a learned potential and then loosely by DFT, which in a few left the potential's cell as it was.", "A label such as K1 counts that element's sites, in the structure's order.", "The formation energy is relative to bcc K, hcp Tb (taken without spin, though weak 5d moments would lower that metal by about 20 meV per atom in r²SCAN with 4f frozen), hcp Y (ferromagnetic in r²SCAN+rVV10, unlike the real metal; the moments lower that metal by about 40 meV per Y atom) and orthorhombic S₈.", "Our list of phases has no other structure of this formula, so none was compared.", "Tb is calculated as trivalent, with its 4f electrons held in the core, so their moment and levels are left out. Its PAW file is pslibrary's, regenerated with an added f projector that was set by agreement with VASP.", "Holding 4f in the core leaves false steps in formation energy from one lanthanide to the next. The energy above the hull mostly cancels these steps. A frozen 4f shell overstates the lanthanides' contraction. In our r²SCAN tests against measured cells, insulators' volumes were typically 2% too large with Pr or Nd and 1 to 2% too small with Dy to Tm, against 0.5% too large with Y, La or Lu.", "The gap in r²SCAN+rVV10 is usually too narrow, but the 4f levels that are left out, above all Pr's and Tb's, can really lie inside a wide gap, and make the real one narrower still."], "values": {"formation_energy_eV_per_atom": -2.204, "energy_above_hull_meV_per_atom": 0, "band_gap_eV": 2.65, "gap_is_direct": false, "least_direct_gap_eV": 3.03, "density_g_per_cm3": 3.5, "volume_Å3_per_atom": 25.55, "magnetic_order_without_4f_moments": "none", "dimensions_of_bonding": 3, "is_polar": false, "nearest_neighbours_Å": {"Y–S": 2.76, "Tb–S": 2.77, "K–S": 3.16}, "neighbours": {"K1": "6 S (2 at 3.16 and 4 at 3.17 Å) [KS₆ octahedron, angles 79 to 101°]", "K2": "6 S (2 at 3.16 and 4 at 3.17 Å) [KS₆ octahedron, angles 79 to 101°]", "Tb": "6 S at 2.77 Å [TbS₆ octahedron, angles 86 to 94°]", "Y": "6 S at 2.76 Å [YS₆ octahedron, angles 86 to 94°]", "S1": "2 Y at 2.76 Å, 1 Tb at 2.77 Å and 3 K (1 at 3.16 and 2 at 3.17 Å)", "S2": "2 Y at 2.76 Å, 1 Tb at 2.77 Å and 3 K (1 at 3.16 and 2 at 3.17 Å)"}, "lowest_mixture_of_other_formulas": [{"formula": "KYS2", "space_group": "R-3m", "share_of_atoms": 0.667, "formation_energy_eV_per_atom": -2.206, "structure_is_from": "the Materials Project"}, {"formula": "KTbS2", "space_group": "R-3m", "share_of_atoms": 0.333, "formation_energy_eV_per_atom": -2.202, "structure_is_from": "the Materials Project"}], "energy_above_that_mixture_meV_per_atom": 0}, "structure": {"cell": {"a": 6.978, "b": 12.089, "c": 7.631, "beta": 107.75}, "sites": [["K", "2a", 0, 0, 0], ["K", "4g", 0, 0.3335, 0], ["Tb", "2d", 0, 0.5, 0.5], ["Y", "4h", 0, 0.1667, 0.5], ["S", "4i", 0.2341, 0, 0.7046], ["S", "8j", 0.2353, 0.3329, 0.7047]], "relaxed_in": "r²SCAN+rVV10", "before_relaxation": {"source": "a calculated one from the Alexandria database", "space_group": "C2/m", "cell": {"a": 7.034, "b": 12.182, "c": 7.737, "beta": 107.64}, "sites": [["K", "2a", 0, 0, 0], ["K", "4g", 0, 0.3334, 0], ["Tb", "2d", 0, 0.5, 0.5], ["Y", "4h", 0, 0.1667, 0.5], ["S", "4i", 0.2334, 0, 0.7022], ["S", "8j", 0.2344, 0.333, 0.7022]]}}, "notes_on_the_results": {"notes": ["Through its 6 S, Tb shares edges with 6 Y. Through its 6 S, Y shares edges with 3 Tb and 3 Y. That count leaves out K.", "No moments survive from a start with parallel spins.", "The band gap is indirect, from Γ to the zone-boundary point k = (0, 1, 0). The least direct gap lies at a point near k = (0, 0.89, 0). Here k is in the reciprocal axes of the conventional cell."], "on_the_method": {"known_error": "On compounds with a large volume per atom in our tests, it missed measured formation enthalpies by 0.06 eV per atom and volumes by 1.7% on average. Its competing phases and elements may have used any of our builds. Put on one zero, their energies agreed within 0.13 meV per atom in nine of ten, but about one magnetic run in fifty ended in another state."}}, "run_times": {"relaxation_and_ground_state": ["The learned potential PET-OMat, first guess at the structure, which DFT may not use (12 atoms): 9 s on 4 vCPUs (AMD EPYC).", "Our DFT code, r²SCAN+rVV10 single point (12 atoms, 32 k-points, spin-polarised): 31 s on 4 vCPUs (Intel Xeon).", "Our DFT code, r²SCAN+rVV10 single point (12 atoms, 135 k-points): 11 s on 16 vCPUs (Intel Xeon).", "Our DFT code, r²SCAN+rVV10 relaxation (12 atoms, 32 k-points, 5 steps): 12 s on 16 vCPUs (Intel Xeon).", "Our DFT code, r²SCAN+rVV10 single point with band energies, 2 runs (12 atoms, 40 k-points): 3 s (bands at 34 k-points) and 11 s (bands at 77 k-points) on 16 vCPUs.", "Our DFT code, r²SCAN+rVV10 single point with band energies (12 atoms, 40 k-points, bands at 18 k-points): 14 s on 4 vCPUs (Intel Xeon).", "Together these used 13 vCPU-minutes."]}}